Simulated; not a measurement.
{"formula": "LiSrAl3N4", "space_group": "P-1", "property": "orbital make-up of the electronic states", "method": {"name": "r²SCAN, with Löwdin's projections of the states", "program": "our DFT code", "known_error": "In our tests on 61 crystals, our DFT code and VASP agreed within 0.05 eV on a centre and 1 point on a share nine times in ten, but another choice of orbitals often changes a share by 10 to 60% of itself, and typically moves a centre by 0.1 eV, or by 0.3 for an early metal's d and 0.7 for a metal's p."}, "notes": ["Our DFT code projects the states on free atoms' orbitals, made orthogonal by Löwdin's method, and our own script averages over energy, so counts and shares are approximate.", "A shell's centre is the mean energy of the middle 80% of its filled states, over all its element's atoms, and its marks are the means around their 10% and 90% points. Its count includes its share of the bonds, so a formally empty shell has one too.", "What a shell has below the lowest energy that is counted, as in the 2s bands of N, O and F, is left out, so its count can be short.", "Energies are from the valence-band top, and states are counted down to −12 eV. A shell may have gaps between its marks, so its centre is a mean and needn't be a level. Weight in a distant band can pull a mark far out, and the centre too.", "The shares of the highest filled and the lowest empty state are means over any states that are degenerate with them. Those within 0.3 eV can differ, since a flatter band nearby can outweigh that state.", "The rest of the states lies in shells that aren't named, such as most elements' outer s, or in no orbital, as between the atoms. Most metals' empty p shells aren't projected on, so their neighbours' counts and shares take in part of that weight.", "The empty d shell of Sr is projected on for the shares, and not for the counts.", "The d shell of Sr is wide enough to take in part of the neighbours' states, so its weight in the filled states can be too high.", "The remaining notes are on the crystal's structure and ground state.", "The gap in r²SCAN is typically 20 to 30% too narrow, by our tests."], "values": {"filled_shells": {"Al 3p": {"electrons_per_atom": 0.9, "centre_eV": -3.13, "lower_mark_eV": -4.9, "upper_mark_eV": -1.4}, "N 2p": {"electrons_per_atom": 4.7, "centre_eV": -2.2, "lower_mark_eV": -4.8, "upper_mark_eV": -0.6}}, "shares_within_0.3_eV_of_the_valence_band_top_percent": {"N 2p": 92, "Sr 4d": 3, "Al 3p": 2, "the rest": 4}, "shares_within_0.3_eV_of_the_conduction_band_bottom_percent": {"Sr 4d": 68, "Al 3p": 18, "N 2p": 4, "the rest": 10}, "shares_of_the_highest_filled_state_percent": {"N 2p": 95, "Sr 4d": 2, "Al 3p": 1, "the rest": 3}, "shares_of_the_lowest_empty_state_percent": {"Sr 4d": 44, "Al 3p": 36, "N 2p": 4, "the rest": 17}}, "structure": {"cell": {"a": 5.838, "b": 7.473, "c": 9.917, "alpha": 83.63, "beta": 76.83, "gamma": 79.59}, "sites": [["Li", "2i", 0.0313, 0.1738, 0.3881], ["Li", "2i", 0.2897, 0.3203, 0.8552], ["Sr", "2i", 0.4762, 0.1159, 0.1283], ["Sr", "2i", 0.4957, 0.366, 0.3727], ["Al", "2i", 0.031, 0.939, 0.1244], ["Al", "2i", 0.0524, 0.4543, 0.6232], ["Al", "2i", 0.0635, 0.7035, 0.8669], ["Al", "2i", 0.3216, 0.057, 0.6003], ["Al", "2i", 0.325, 0.5597, 0.1019], ["Al", "2i", 0.3318, 0.7915, 0.3525], ["N", "2i", 0.1144, 0.4171, 0.2202], ["N", "2i", 0.1263, 0.145, 0.9957], ["N", "2i", 0.1507, 0.6324, 0.4716], ["N", "2i", 0.1589, 0.9093, 0.7387], ["N", "2i", 0.3018, 0.7908, 0.1674], ["N", "2i", 0.331, 0.2952, 0.6438], ["N", "2i", 0.3373, 0.0228, 0.4117], ["N", "2i", 0.3488, 0.5686, 0.9075]], "relaxed_in": "r²SCAN", "starting_structure": "a calculated one from the Materials Project"}, "ground_state": {"method": "r²SCAN", "program": "our DFT code", "energy_above_hull_meV_per_atom": 0, "magnetic_order": "none"}, "run_times": {"this_property": ["Our DFT code, r²SCAN single point with density of states, 2 runs (36 atoms, 60 k-points, 480-point k-mesh for the density of states): 90 s to 1.7 min each on 16 vCPUs (AMD EPYC).", "Of these, the runs added for the analysis of the shells (methods run: r²SCAN) used 27 vCPU-minutes.", "Of these, the runs added for the analysis of the band edges (methods run: r²SCAN) used 24 vCPU-minutes.", "A calculation may also rest on runs that weren't added for it."]}}